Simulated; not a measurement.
{"title": "On α-cristobalite SiO₂(101) with 4.9 F per nm², Hacac hands one acac to one Si atom, and leaves with one of the surface's halogen atoms", "sort": "barrier of a ligand exchange", "process": "A model of a step in thermal atomic layer etching. Materials and reagents are varied systematically, so this pair needn't be a known or workable etch.", "equation": "F* + Hacac → acac* + HF", "notation": "A star marks what is bound to the surface. Each gas is the one written molecule, though some would condense or form dimers, as those of Al and Ga do strongly. acac is acetylacetonate.", "surface": "α-cristobalite SiO₂(101) with 4.9 F per nm². The reacting atom is one of the top Si atoms, chosen for its bonds to F. It starts with 3 O and 1 F as neighbours, of which 1 F is terminal. Only paths that hand the ligand to that atom were searched.", "series": [{"series": "On fluorides and fluorinated surfaces, Hacac hands one acac to a metal atom, and leaves with one of the surface's halogen atoms", "what_changes": "the surface", "here": "α-cristobalite SiO₂(101) with 4.9 F per nm²"}, {"series": "On α-cristobalite SiO₂(101) with 4.9 F per nm², a reagent hands one acac to one Si atom, and leaves with one of the surface's halogen atoms", "what_changes": "the reagent", "here": "Hacac"}, {"series": "On α-cristobalite SiO₂(101) with 4.9 F per nm², HL hands one L to one Si atom, and leaves with one of the surface's halogen atoms", "what_changes": "the ligand L", "here": "acac"}], "method": {"slab": "The slab was cut from the bulk crystal, with two sheets of tetrahedra. Its lowest layers are held at the bulk's places, and their cut bonds are capped with H. Its top was annealed with the learned potential PET-MAD-S 1.6, and r²SCAN+rVV10 then chose among several forms. For this record DFT relaxed all but the 40 held atoms of the slab's 104 (Si₃₂H₈O₅₆F₈), in a periodic cell of 12.86 by 12.86 Å at 99° (1.63 nm²) that is 25 Å high.", "dft": "Plane-wave PAW DFT, with a cutoff of 570 eV (around which the plane waves fade out), the Γ point alone, Gaussian smearing of 0.02 eV and a dipole correction. Each gas is one molecule in a box, at the same cutoff. Structures were converged on r²SCAN+rVV10's own forces, to 0.03 eV/Å unless a doubt says otherwise, by our optimiser, in which a learned potential only chooses the next point. Each energy is then a single point with a search for lower electronic states, magnetic ones included. The values in HSE06-D3(BJ), rev-vdW-DF2, RPBE and ωB97M-V are such single points on r²SCAN+rVV10's structures, and not those methods' own minima or saddles. RPBE has no dispersion term, so can put a state that dispersion binds, as it does a large adsorbed molecule, far too high.", "search": "Paths were searched with the potential PET-MAD (PET-MAD-S 1.6, learned from r²SCAN without spin), with D3(BJ) added. From 2 choices of reacting atoms it relaxed 224 poses with the bonds half made, tried to climb from 40 of them to saddles, and drove the bonds from 20 other starts, and found 21 paths, repeats included. 3 of the lowest paths were then tried in DFT. The record gives one that runs downhill from the gas if there is one, and otherwise the lowest, preferring those without side reactions. Each saddle has a negative curvature in DFT, and was followed down on both sides. A lower path, or another reaction altogether, may exist. Any barrier between the gas and the path's start wasn't searched for in DFT. Where a path's products lie above its saddle, it was ranked mostly by their energy in the potential. The potential also searched for deeper bound states, from about 30 starts in which the ligand had already passed. By the potential, none was deep enough for its rise to the products to exceed the path's largest.", "clusters": "A value “on a cluster” is the slab's in ωB97M-V, plus the named method's less ωB97M-V's on C5H11FO5Si, which is cut from each structure around the reacting atoms, with H on its 3 cut bonds. A gas is its own cluster. Those runs are the DFT code's, all-electron and scalar-relativistic, with the functionals in x2c-TZVPPall with added diffuse functions, and with no counterpoise correction. CCSD(T) is on restricted Hartree–Fock orbitals, with a frozen core and frozen natural orbitals, in x2c-TZVPPall, and MP2 adds the step to x2c-QZVPPall with diffuse functions, without extrapolating. Whatever the cluster leaves out, such as most of a molecule's binding by dispersion, stays the hybrid's. As a test of the cut, the change from r²SCAN+rVV10 to ωB97M-V in the barrier differs by 0.01 eV between cluster and slab, or 1% of that value.", "zero_point_terms": "They are harmonic, from the vibrations of 20 atoms at and around the reacting bonds, with all the others held.", "warnings": "The optimiser's points go through the program's interface for dynamics, which can warn of a trajectory's energy whenever the search jumps to an unrelated structure. A real change of electronic state at a given structure shows against its single point, and is then listed as a doubt."}, "known_errors": ["This sort missed our check against the temperatures at which chlorosilanes begin to exchange Cl for F on fluoride powders, which tests only an order. Over 14 cases, the path's highest point over the free reagent in r²SCAN+rVV10 put 16 of 22 like pairs (73%) in the measured order, where the mark was 75% and chance gives 50%. No other reagent or sort of surface was tested. Si(CH₃)₄, which doesn't react, lay above SiCl₄ on 5 of the 5 fluorides that have both values, where the mark was 5 of 6. No single step's measured barrier was found.", "A search with twice the effort and another seed led DFT to a highest saddle or a product over 0.1 eV lower in 8 of 28 repeated cases (by up to 1.19 eV), and to another sort of outcome in 3. On bare oxides alone, it found a lower one in 4 of 7. A finer k-mesh changed 14 cases' energies by 0.003 eV on average (0.4% of their mean size), and by at most 0.01.", "Molecules and crystals passed our check of the changes between like cases, against measured or tabulated enthalpies, which include the vibrations that these energies lack. r²SCAN+rVV10's mean errors, with their shares of the enthalpies' mean size, were 0.17 eV (5%) for 19 sublimations of halides, 0.10 eV (9%) for 13 gaseous dimers and adducts, 0.31 eV (33%) for 9 gas reactions that each exchange two to four F for Cl (half of it from InF₃ alone) and 0.33 eV (35%) for 4 reactions that form gaseous acetylacetonates. In the first two groups its values mostly lie above the enthalpies. On r²SCAN+rVV10's structures the four shares were 4, 8, 50 and 52% in HSE06-D3(BJ); 11, 10, 39 and 46% in rev-vdW-DF2; 43, 42, 41 and 53% in RPBE; 4, 5, 35 and 24% in ωB97M-V.", "Energies are electronic ones, extrapolated to no smearing, with no zero-point, thermal or entropy terms and no spin–orbit coupling. They hold for this slab and coverage, and the slab's size wasn't varied for this case."], "doubts": ["Some of these results are doubtful; see the notes after them."], "reacting_bonds": {"site_and_mechanism": "H goes to a terminal F of the same Si atom", "bonds_to_form": ["O106–Si82", "H105–F102"], "bonds_to_break": ["H105–O112"], "bonds_free_to_break_or_stay": ["F102–Si82"]}, "outcome": "One saddle was found on the path. The step's largest rise is from the adsorbed complex to the products apart.", "values": [{"quantity": "barrier", "definition": "The energy of the saddle less that of the adsorbed complex. The path itself starts 0.13 eV above the latter, and no barrier between those two was calculated.", "eV": {"r²SCAN+rVV10": 1.23, "CCSD(T) on a cluster": 1.38, "HSE06-D3(BJ)": 1.26, "rev-vdW-DF2": 1.21, "RPBE": 1.37, "ωB97M-V": 1.23}, "agreement": "The slab's 4 methods with dispersion span 0.05 eV, or 4% of r²SCAN+rVV10's value.", "zero_point_term_to_add_eV": {"r²SCAN+rVV10": -0.07}}, {"quantity": "saddle's energy from the gas", "definition": "The energy of the saddle less that of the reactants apart. It's negative where the saddle lies below the gas's level.", "eV": {"r²SCAN+rVV10": 0.67, "CCSD(T) on a cluster": 0.81, "HSE06-D3(BJ)": 0.74, "rev-vdW-DF2": 0.76, "RPBE": 1.58, "ωB97M-V": 0.67}, "agreement": "The slab's 4 methods with dispersion agree on the sign, and span 0.09 eV, or 13% of r²SCAN+rVV10's value. RPBE, without dispersion, has the same sign as r²SCAN+rVV10.", "zero_point_term_to_add_eV": {"r²SCAN+rVV10": -0.03}}, {"quantity": "reverse barrier", "definition": "The energy of the saddle less that of the path's end.", "eV": {"r²SCAN+rVV10": 0.34, "CCSD(T) on a cluster": 0.55, "HSE06-D3(BJ)": 0.42, "rev-vdW-DF2": 0.35, "RPBE": 0.51, "ωB97M-V": 0.43}, "agreement": "The slab's 4 methods with dispersion span 0.09 eV, or 26% of r²SCAN+rVV10's value.", "zero_point_term_to_add_eV": {"r²SCAN+rVV10": -0.04}}, {"quantity": "largest rise", "definition": "Each method's own largest rise from one state to a later one, between the reactants and the products, among the states that it calculated. In r²SCAN+rVV10 it's from the adsorbed complex to the products apart.", "eV": {"r²SCAN+rVV10": 1.44, "CCSD(T) on a cluster": 1.38, "HSE06-D3(BJ)": 1.27, "rev-vdW-DF2": 1.34, "RPBE": 1.58, "ωB97M-V": 1.23}, "agreement": "The slab's 4 methods with dispersion span 0.21 eV, or 15% of r²SCAN+rVV10's value.", "zero_point_term_to_add_eV": {"r²SCAN+rVV10": -0.11}}, {"quantity": "adsorption energy", "definition": "The energy of the adsorbed complex less that of the reactants apart. It's negative where the gas binds, before it reacts. Only places near the reacting sites were searched.", "eV": {"r²SCAN+rVV10": -0.56, "CCSD(T) on a cluster": -0.56, "HSE06-D3(BJ)": -0.52, "rev-vdW-DF2": -0.45, "RPBE": 0.21, "ωB97M-V": -0.56}, "agreement": "The slab's 4 methods with dispersion agree on the sign, and span 0.11 eV, or 20% of r²SCAN+rVV10's value. RPBE, without dispersion, has the opposite sign to r²SCAN+rVV10.", "zero_point_term_to_add_eV": {"r²SCAN+rVV10": 0.04}}, {"quantity": "reaction energy", "definition": "The energy of the products apart less that of the reactants apart. It's negative where the step releases energy. The surface after was relaxed from this path's end, and may not be in its lowest form.", "eV": {"r²SCAN+rVV10": 0.88, "CCSD(T) on a cluster": 0.64, "HSE06-D3(BJ)": 0.75, "rev-vdW-DF2": 0.89, "RPBE": 1.32, "ωB97M-V": 0.67}, "agreement": "The slab's 4 methods with dispersion agree on the sign, and span 0.22 eV, or 25% of r²SCAN+rVV10's value. RPBE, without dispersion, has the same sign as r²SCAN+rVV10.", "zero_point_term_to_add_eV": {"r²SCAN+rVV10": -0.07}}, {"quantity": "reaction energy before anything leaves", "definition": "The energy of the path's end less that of the reactants apart.", "eV": {"r²SCAN+rVV10": 0.33, "CCSD(T) on a cluster": 0.26, "HSE06-D3(BJ)": 0.31, "rev-vdW-DF2": 0.41, "RPBE": 1.07, "ωB97M-V": 0.24}, "agreement": "The slab's 4 methods with dispersion agree on the sign, and span 0.17 eV, or 52% of r²SCAN+rVV10's value. RPBE, without dispersion, has the same sign as r²SCAN+rVV10.", "zero_point_term_to_add_eV": {"r²SCAN+rVV10": 0.01}}, {"quantity": "desorption energy of what leaves", "definition": "The energy of the products apart less that of the path's end. It includes the surface's relaxation afterwards, and no barrier to it was searched for.", "eV": {"r²SCAN+rVV10": 0.55, "CCSD(T) on a cluster": 0.38, "HSE06-D3(BJ)": 0.44, "rev-vdW-DF2": 0.48, "RPBE": 0.25, "ωB97M-V": 0.44}, "agreement": "The slab's 4 methods with dispersion agree on the sign, and span 0.11 eV, or 20% of r²SCAN+rVV10's value. RPBE, without dispersion, has the same sign as r²SCAN+rVV10.", "zero_point_term_to_add_eV": {"r²SCAN+rVV10": -0.09}}, {"quantity": "reaction energy once the surface has settled", "definition": "The same equation's energy, with the surface after in the lowest form that a separate search found for the ligand on that atom. It was relaxed by DFT, at a cutoff of 570 eV throughout, and no path to it was calculated. This record's doubts don't cover that form.", "eV": {"r²SCAN+rVV10": 0.46, "rev-vdW-DF2": 0.48, "RPBE": 1.16, "HSE06-D3(BJ)": 0.4, "ωB97M-V": 0.33}, "agreement": "The slab's 4 methods with dispersion agree on the sign, and span 0.15 eV, or 33% of r²SCAN+rVV10's value. RPBE, without dispersion, has the same sign as r²SCAN+rVV10."}], "rate_constants": {"about": "log₁₀ of rates in s⁻¹ over one saddle at one site, by harmonic transition-state theory. Each takes its method's energies, and r²SCAN+rVV10's quantum vibrations of the atoms that the zero-point terms cover, with those under 50 cm⁻¹ raised to that. The spread is that of the methods with dispersion. It isn't the whole error, since tunnelling, other paths, anharmonic motion and the other atoms' entropy are left out. None is given where a barrier is too low for the theory, or from a molecule that the method binds by under 3kT. They haven't been checked against measurements, and aren't rates of growth or etching.", "tables": [{"of": "From the gas over the saddle. It's for a free site and an ideal gas at 1 Torr, and holds while adsorbed molecules mostly desorb again. None is given where they would mostly fill the site. The products lie above this saddle, so the whole step can be far slower.", "rates": [{"celsius": 150, "log10_per_second": {"r²SCAN+rVV10": -8.5, "CCSD(T) on a cluster": -10.1, "HSE06-D3(BJ)": -9.3, "rev-vdW-DF2": -9.5, "RPBE": -19.3, "ωB97M-V": -8.4}, "spread_in_decades": 1.7}, {"celsius": 250, "log10_per_second": {"r²SCAN+rVV10": -7.0, "CCSD(T) on a cluster": -8.3, "HSE06-D3(BJ)": -7.5, "rev-vdW-DF2": -7.8, "RPBE": -15.7, "ωB97M-V": -6.9}, "spread_in_decades": 1.4}, {"celsius": 350, "log10_per_second": {"r²SCAN+rVV10": -5.9, "CCSD(T) on a cluster": -7.0, "HSE06-D3(BJ)": -6.4, "rev-vdW-DF2": -6.5, "RPBE": -13.2, "ωB97M-V": -5.8}, "spread_in_decades": 1.2}]}, {"of": "From the adsorbed complex over the saddle. The molecule can desorb instead, so this doesn't rank gases by how readily they react. The products lie above this saddle, so the whole step can be far slower.", "rates": [{"celsius": 150, "log10_per_second": {"r²SCAN+rVV10": -2.1, "CCSD(T) on a cluster": -3.8, "HSE06-D3(BJ)": -2.4, "rev-vdW-DF2": -1.8, "RPBE": null, "ωB97M-V": -2.0}, "spread_in_decades": 2.0}, {"celsius": 250, "log10_per_second": {"r²SCAN+rVV10": 0.5, "CCSD(T) on a cluster": -0.8, "HSE06-D3(BJ)": 0.3, "rev-vdW-DF2": 0.8, "RPBE": null, "ωB97M-V": 0.6}, "spread_in_decades": 1.6}, {"celsius": 350, "log10_per_second": {"r²SCAN+rVV10": 2.3, "CCSD(T) on a cluster": 1.2, "HSE06-D3(BJ)": 2.2, "rev-vdW-DF2": 2.6, "RPBE": null, "ωB97M-V": 2.4}, "spread_in_decades": 1.4}]}, {"of": "Backwards from the path's end over the saddle. The molecule can desorb instead, so this doesn't rank gases by how readily they react.", "rates": [{"celsius": 150, "log10_per_second": {"r²SCAN+rVV10": 8.3, "CCSD(T) on a cluster": 5.9, "HSE06-D3(BJ)": 7.4, "rev-vdW-DF2": 8.2, "RPBE": 6.3, "ωB97M-V": 7.3}, "spread_in_decades": 2.4}, {"celsius": 250, "log10_per_second": {"r²SCAN+rVV10": 9.0, "CCSD(T) on a cluster": 7.0, "HSE06-D3(BJ)": 8.2, "rev-vdW-DF2": 8.9, "RPBE": 7.4, "ωB97M-V": 8.2}, "spread_in_decades": 2.0}, {"celsius": 350, "log10_per_second": {"r²SCAN+rVV10": 9.4, "CCSD(T) on a cluster": 7.8, "HSE06-D3(BJ)": 8.8, "rev-vdW-DF2": 9.3, "RPBE": 8.1, "ωB97M-V": 8.7}, "spread_in_decades": 1.6}]}]}, "states": {"about": "All of these are r²SCAN+rVV10's, unless a key names another method. An atom's number is its place in the cell, and a bonded neighbour is any atom within about 1.3 times the sum of the covalent radii, which at a saddle can be a mere contact. Energies count from the surface before the step, with any arriving gas far away. An imaginary wavenumber is from DFT's curvature along a direction that the optimiser's model gave, so its size is a lower limit. Stiff vibrations are the harmonic ones above 1300 cm⁻¹, of the atoms around the reacting bonds alone. A slab's gap and edges are those of the whole thin slab at its k-points, surface states and underside included, so they aren't the material's own. Where a molecule has no bound empty level, its LUMO is a state of its box. The dipole is the whole cell's, and is positive where its positive end is on top.", "in_order": [{"state": "the surface before the step", "is": "a minimum", "lengths_Å": {"F102–Si82": 1.57}, "bonded_neighbours_Å": {"Si82": "F102 1.57, O86 1.61, O80 1.61, O58 1.62", "F102": "Si82 1.57"}, "bader_charges_e": {"Si82": 3.37, "F102": -0.86}, "gap_eV": {"r²SCAN+rVV10": 7.07, "HSE06-D3(BJ)": 8.23}, "band_edges_from_the_vacuum_eV": {"r²SCAN+rVV10": {"highest_filled": -9.39, "lowest_empty": -2.32}, "HSE06-D3(BJ)": {"highest_filled": -10.29, "lowest_empty": -2.06}}, "dipole_e_Å": -1.07}, {"state": "the arriving gas", "is": "a molecule of C₅H₈O₂", "lengths_Å": {"H105–O112": 1.03}, "bonded_neighbours_Å": {"H105": "O112 1.03", "O106": "C107 1.25", "O112": "H105 1.03, C110 1.31"}, "bader_charges_e": {"H105": 0.64, "O106": -1.2, "O112": -1.2}, "homo_lumo_gap_eV": {"r²SCAN+rVV10": 4.08, "HSE06-D3(BJ)": 4.96}}, {"state": "the adsorbed complex", "is": "a minimum off the path, the lowest that was found with the gas whole, which may lie at another site", "energy_eV": -0.56, "lengths_Å": {"H105–O112": 1.03, "H105–O86": 2.37, "O112–Si62": 3.35}, "bonded_neighbours_Å": {"Si62": "O86 1.60, O66 1.61, O71 1.62, O46 1.62", "O86": "Si82 1.60, Si62 1.60", "H105": "O112 1.03", "O112": "H105 1.03, C110 1.32"}, "bader_charges_e": {"Si62": 3.37, "O86": -1.67, "H105": 0.64, "O112": -1.2, "sum over the atoms from the gas": 0.02}, "gap_eV": {"r²SCAN+rVV10": 3.99, "HSE06-D3(BJ)": 4.86}, "dipole_e_Å": -0.54}, {"state": "the path's start", "is": "a minimum", "energy_eV": -0.43, "lengths_Å": {"O106–Si82": 3.38, "H105–F102": 2.49, "H105–O112": 1.02, "F102–Si82": 1.57}}, {"state": "the saddle", "is": "a saddle", "energy_eV": 0.67, "lengths_Å": {"O106–Si82": 1.66, "H105–F102": 1.1, "H105–O112": 1.24, "F102–Si82": 2.15}, "angles_deg": {"F102–Si82–O106": 75, "O112–H105–F102": 175, "Si82–F102–H105": 111}, "imaginary_wavenumber_per_cm": 179, "bonded_neighbours_Å": {"Si82": "O86 1.62, O58 1.63, O80 1.65, O106 1.66, F102 2.15", "F102": "H105 1.10, Si82 2.15", "H105": "F102 1.10, O112 1.24", "O106": "C107 1.33, Si82 1.66", "O112": "H105 1.24, C110 1.25"}, "bader_charges_e": {"Si82": 3.37, "F102": -0.79, "H105": 0.7, "O106": -1.42, "O112": -1.18}, "gap_eV": {"r²SCAN+rVV10": 3.86, "HSE06-D3(BJ)": 4.77}, "dipole_e_Å": 0.09}, {"state": "the path's end", "is": "a minimum", "energy_eV": 0.33, "lengths_Å": {"O106–Si82": 1.62, "H105–F102": 0.97, "H105–O112": 1.53, "F102–Si82": 3.52}, "bonded_neighbours_Å": {"Si82": "O86 1.61, O58 1.61, O80 1.62, O106 1.62", "F102": "H105 0.97", "H105": "F102 0.97", "O106": "C107 1.35, Si82 1.62", "O112": "C110 1.23"}, "bader_charges_e": {"Si82": 3.36, "F102": -0.79, "H105": 0.73, "O106": -1.44, "O112": -1.19}, "gap_eV": {"r²SCAN+rVV10": 4.0, "HSE06-D3(BJ)": 5.06}, "dipole_e_Å": -0.37}, {"state": "the surface after the step", "is": "a minimum", "lengths_Å": {"O106–Si82": 1.62}, "bonded_neighbours_Å": {"Si82": "O86 1.61, O58 1.61, O106 1.62, O80 1.62", "O106": "C107 1.36, Si82 1.62", "O112": "C110 1.22"}, "bader_charges_e": {"Si82": 3.36, "O106": -1.44, "O112": -1.19}, "gap_eV": {"r²SCAN+rVV10": 3.6, "HSE06-D3(BJ)": 4.93}, "band_edges_from_the_vacuum_eV": {"r²SCAN+rVV10": {"highest_filled": -5.88, "lowest_empty": -2.28}, "HSE06-D3(BJ)": {"highest_filled": -6.8, "lowest_empty": -1.87}}, "dipole_e_Å": -0.37}, {"state": "the leaving gas", "is": "a molecule of HF", "lengths_Å": {"H105–F102": 0.92}, "stiff_vibrations_per_cm": [4092], "bonded_neighbours_Å": {"F102": "H105 0.92", "H105": "F102 0.92"}, "bader_charges_e": {"F102": -0.72, "H105": 0.72}, "homo_lumo_gap_eV": {"r²SCAN+rVV10": 9.74, "HSE06-D3(BJ)": 10.74}}]}, "structures": {"about": "Positions in Å of the reacting groups and the atoms that hold them, with the vacuum along +z. The minima and saddles are r²SCAN+rVV10's. The slab is periodic in its plane, so two bonded atoms may be printed a cell apart.", "the path's start": "O58 3.67 1.54 11.74; O80 2.21 3.58 12.38; Si82 3.51 2.74 12.80; O86 4.83 3.66 12.83; F102 3.31 2.14 14.23; H105 2.01 3.97 15.29; O106 2.83 5.24 14.99; C107 2.40 6.00 15.89; C108 2.94 7.40 15.99; C109 1.41 5.57 16.82; C110 0.87 4.31 16.72; C111 -0.23 3.79 17.58; O112 1.29 3.46 15.81; H113 2.57 7.92 16.87; H114 2.64 7.95 15.09; H115 4.03 7.37 15.99; H116 1.04 6.24 17.58; H117 -1.10 3.59 16.96; H118 -0.50 4.51 18.35; H119 0.07 2.85 18.03", "the saddle": "O58 3.75 1.40 11.97; O80 2.48 3.57 12.24; Si82 3.66 2.67 12.97; O86 4.91 3.70 12.91; F102 5.02 1.55 14.20; H105 4.49 0.99 14.98; O106 2.86 2.46 14.42; C107 2.94 3.10 15.57; C108 2.73 4.57 15.53; C109 3.11 2.41 16.74; C110 3.43 1.02 16.83; C111 3.11 0.31 18.10; O112 3.97 0.35 15.92; H113 2.83 5.02 16.52; H114 1.74 4.80 15.12; H115 3.47 5.02 14.86; H116 2.97 2.95 17.66; H117 2.02 0.16 18.16; H118 3.39 0.91 18.97; H119 3.60 -0.66 18.14", "the path's end": "O58 3.69 1.57 11.73; O80 2.17 3.57 12.40; Si82 3.51 2.75 12.81; O86 4.75 3.77 12.83; F102 6.37 1.89 14.67; H105 5.73 1.27 15.05; O106 3.35 2.05 14.26; C107 2.94 2.44 15.48; C108 2.12 3.68 15.54; C109 3.22 1.68 16.56; C110 3.99 0.45 16.56; C111 3.68 -0.53 17.65; O112 4.88 0.20 15.75; H113 1.88 3.94 16.56; H114 1.19 3.54 14.98; H115 2.65 4.51 15.07; H116 2.75 1.97 17.49; H117 2.61 -0.77 17.66; H118 3.92 -0.09 18.62; H119 4.27 -1.44 17.51"}, "notes_on_the_results": {"doubts": ["This path leaves the surface 0.42 eV above its lowest form, so its reaction energy, and any rise to its products, overstate what the exchange has to cost."]}, "run_times": ["search for a molecule's low forms with the learned potential OrbMol-v2, 2 runs (2 to 15 atoms): 16 to 105 s each on 8 vCPUs (AMD EPYC).", "search for the step's paths with the learned potential PET-MAD and D3(BJ) (119 atoms): 5,563 s on 16 vCPUs (AMD EPYC).", "r²SCAN+rVV10 relaxation, with the learned potential PET-MAD choosing the steps, 10 runs (104 to 119 atoms): 36 to 181 s each on 16 vCPUs (AMD EPYC).", "r²SCAN+rVV10 single point, with a search for lower electronic states, 13 runs (104 to 119 atoms): 45 to 251 s each on 16 vCPUs (AMD EPYC, Intel Xeon).", "r²SCAN+rVV10 relaxation of a molecule in the DFT code, with the learned potential PET-MAD choosing the steps, 3 runs (2 to 15 atoms): 15 to 29 s each on 8 vCPUs (AMD EPYC).", "r²SCAN+rVV10 single point of a molecule in the DFT code, with a search for lower electronic states, 5 runs (2 to 15 atoms): 14 to 48 s each on 8 vCPUs (AMD EPYC, Intel Xeon).", "r²SCAN+rVV10 search for saddles and their ends in the DFT code, with the learned potential PET-MAD choosing the steps (119 atoms): 687 s on 16 vCPUs (AMD EPYC).", "rev-vdW-DF2 single point of a molecule in the DFT code, with a search for lower electronic states, 4 runs (2 to 15 atoms): 18 to 31 s each on 8 vCPUs (AMD EPYC, Intel Xeon).", "RPBE single point of a molecule in the DFT code, with a search for lower electronic states, 4 runs (2 to 15 atoms): 9 to 18 s each on 8 vCPUs (AMD EPYC, Intel Xeon).", "HSE06-D3(BJ) single point of a molecule in the DFT code, with a search for lower electronic states, 3 runs (2 to 15 atoms): 18 to 35 s each on 8 vCPUs (AMD EPYC, Intel Xeon).", "ωB97M-V single point of a molecule in the DFT code, with a search for lower electronic states, 3 runs (2 to 15 atoms): 52 to 111 s each on 8 vCPUs (AMD EPYC).", "rev-vdW-DF2 single point, with a search for lower electronic states, 3 runs (104 to 117 atoms): 32 to 71 s each on 16 vCPUs (AMD EPYC).", "RPBE single point, with a search for lower electronic states, 3 runs (104 to 117 atoms): 19 to 48 s each on 16 vCPUs (AMD EPYC).", "HSE06-D3(BJ) single point, with a search for lower electronic states, 2 runs (104 to 117 atoms): 16 to 23 s each on one H200.", "ωB97M-V single point, with a search for lower electronic states, 2 runs (104 to 117 atoms): 29 to 45 s each on one H200.", "rev-vdW-DF2 single points on 4 structures in the DFT code, with a search for lower electronic states (119 atoms): 289 s on 16 vCPUs (AMD EPYC).", "RPBE single points on 4 structures in the DFT code, with a search for lower electronic states (119 atoms): 158 s on 16 vCPUs (AMD EPYC).", "HSE06-D3(BJ) single points on 4 structures in the DFT code, with a search for lower electronic states (119 atoms): 49 s on one H200.", "ωB97M-V single points on 4 structures in the DFT code, with a search for lower electronic states (119 atoms): 112 s on one H200.", "r²SCAN+rVV10 force constants by finite differences in the DFT code, 5 runs (104 to 119 atoms): 197 to 1,378 s each on 16 vCPUs (AMD EPYC).", "r²SCAN+rVV10 force constants by finite differences in the DFT code, 2 runs (2 to 15 atoms): 44 to 389 s each on 8 vCPUs (AMD EPYC).", "search for bound states with the learned potential PET-MAD and D3(BJ) (119 atoms): 663 s on 16 vCPUs (AMD EPYC).", "HSE06-D3(BJ) single point, with a search for lower electronic states (104 atoms): 127 s on 16 vCPUs (AMD EPYC).", "ωB97M-V single point, with a search for lower electronic states (104 atoms): 360 s on 16 vCPUs (AMD EPYC).", "search for low forms with the learned potential PET-MAD and D3(BJ) (117 atoms): 1,811 s on 16 vCPUs (AMD EPYC).", "r²SCAN+rVV10 relaxation of a molecule in the DFT code, with the learned potential OrbMol-v2 choosing the steps, 2 runs (2 to 15 atoms): 12 to 28 s each on 16 vCPUs (AMD EPYC).", "HSE06-D3(BJ) single point of a molecule in the DFT code, with a search for lower electronic states (15 atoms): 13 s on one H200.", "ωB97M-V single point of a molecule in the DFT code, with a search for lower electronic states (15 atoms): 21 s on one H200.", "single points of a molecule or a capped cluster in HSE06-D3(BJ), ωB97M-V, r²SCAN+rVV10, in a triple-zeta basis, in the DFT code, 7 runs (2 to 23 atoms): 5 to 30 s each on 8 vCPUs (AMD EPYC).", "CCSD(T) of a molecule or a capped cluster in a triple-zeta basis, with MP2 in a quadruple-zeta one, in the DFT code, 2 runs (2 to 8 atoms): 5 to 16 s each on 8 vCPUs (AMD EPYC).", "CCSD(T) of a molecule or a capped cluster in a triple-zeta basis, with MP2 in a quadruple-zeta one, in the DFT code (15 atoms): 58 s on 16 vCPUs (Intel Xeon).", "CCSD(T) of a molecule or a capped cluster in a triple-zeta basis, with MP2 in a quadruple-zeta one, in the DFT code, 4 runs (21 to 23 atoms): 53 to 209 s each on 32 vCPUs (AMD EPYC, Intel Xeon)."]}